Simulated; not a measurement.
{"formula": "BaSnS2", "space_group": "P2_1/c", "property": "relaxed structure and ground state", "method": {"name": "r²SCAN+D4", "program": "dft", "in_general": "The crystal is relaxed with density functional theory in a plane-wave PAW code, using r²SCAN+D4, with spin. That is r²SCAN, a meta-GGA functional, with the D4 correction for dispersion forces. DFT starts from a learned potential's guess (PET-MAD or PET-OMat) where that lies near the starting structure, and from the starting structure too where the guess goes far. A few collinear magnetic orders are tried wherever a moment survives, and the relaxation keeps the starting symmetry unless such an order lowers it. All this is at 0 K, for perfectly ordered crystals, without zero-point energy, spin–orbit coupling or a Hubbard U. D4 adds an attraction between pairs of atoms, whose strength goes by their elements, their numbers of neighbours and their estimated charges, and a term for triples. For many elements the pairs' strength can change abruptly with the number of neighbours, which put steps of up to 40 meV per atom in the energies of their measured crystals as we scaled the cells. Such steps turned up with Be, Na, Mg, K, Ca, Cr, Mn, Fe, Co, Ni, Rb, Sr, Tc, Ru, Pd, In, Sn, Cs, Ba, Eu, Re, Os, Tl and Pb, though seldom with some of them. Smaller ones, of up to about 7 meV per atom, also turned up with some of the other elements, most often Mo and W."}, "notes": ["The dispersion term of r²SCAN+D4 can change abruptly with an atom's number of neighbours. As we scaled measured crystals' cells, this put steps of up to 7 meV per atom in the energies of some with Sn, and of up to 10 meV per atom in the energies of some with Ba. We didn't check this crystal or its elements' references for such a step. One could make its cell and energy wrong."], "values": {"volume_Å3_per_atom": 29.13, "density_g_per_cm3": 4.56, "formation_energy_eV_per_atom": -1.519, "band_gap_eV": 2.02, "least_direct_gap_eV": 2.13, "magnetic_order": "none"}, "structure": {"cell": {"a": 6.116, "b": 12.219, "c": 6.281, "beta": 96.82}, "sites": [["Ba", "4e", 0.0601, 0.1198, 0.2581], ["Sn", "4e", 0.4566, 0.6316, 0.7029], ["S", "4e", 0.1278, 0.1244, 0.7648], ["S", "4e", 0.4263, 0.662, 0.1093]], "relaxed_in": "r²SCAN+D4", "starting_structure": "a measured one from the Crystallography Open Database", "before_relaxation": {"space_group": "P2_1/c", "cell": {"a": 6.085, "b": 12.14, "c": 6.236, "beta": 97.06}, "sites": [["Ba", "4e", 0.0567, 0.1204, 0.2589], ["Sn", "4e", 0.4588, 0.6307, 0.6982], ["S", "4e", 0.1249, 0.1239, 0.7668], ["S", "4e", 0.4301, 0.6619, 0.1084]]}}, "measured": ["Measured at an unlisted temperature: a = 6.085 Å, b = 12.140 Å, c = 6.236 Å and β = 97.06° (Iglesias and Steinfink, Acta Crystallographica B 29, 1480, 1973; COD 2106986). The relaxed volume is 1.9% larger. In the measured cell, the relaxed fractional coordinates put every atom within 0.04 Å of its measured place."], "notes_on_the_results": {"notes": ["Relaxed BaSnS₂: space group P2_1/c, 16 atoms in the primitive cell, 29.13 Å³ per atom, 4.56 g/cm³", "Neighbours: Ba has 6 S at 3.15 to 3.22 Å. Sn has 3 S (1 at 2.53, 1 at 2.59 and 1 at 2.61 Å) [SnS₃ trigonal pyramid]. S1 has 1 Sn at 2.53 Å and 4 Ba at 3.15 to 3.19 Å. S2 has 2 Sn at 2.59 and 2.61 Å (110° apart) and 2 Ba at 3.19 and 3.22 Å. The shortest Ba–Sn distance is 3.95 Å.", "Formation energy: −1.519 eV per atom, from bcc Ba (space group Im-3m), grey Sn (space group Fd-3m) and orthorhombic S₈ (space group Fddd).", "Magnetism: no moments survive from a start with parallel spins.", "Band gap (r²SCAN+D4): 2.02 eV, indirect, from a point near k = (0.46, 0, −0.36) to the zone-boundary point k = (0.5, 0, 0). The least direct gap is 2.13 eV, at the zone-boundary point k = (0.5, 0, 0). Here k is in the reciprocal axes of the conventional cell."]}, "run_times": {"this_calculation": ["r²SCAN+D4 single point (16 atoms, 18 k-points, spin-polarised): 15 s on 4 vCPUs (AMD EPYC).", "r²SCAN+D4 single point (16 atoms, 84 k-points): 11 s on 16 vCPUs (Intel Xeon).", "r²SCAN+D4 relaxation (16 atoms, 18 k-points, 7 steps): 8 s on 16 vCPUs (AMD EPYC).", "r²SCAN+D4 single point with band energies, 2 runs (16 atoms, 18 k-points): 10 s (bands at 64 k-points) and 11 s (bands at 39 k-points) on 16 vCPUs.", "r²SCAN+D4 single point with band energies (16 atoms, 18 k-points, bands at 11 k-points): 9 s on 4 vCPUs (AMD EPYC).", "Together these used 12 vCPU-minutes."]}}